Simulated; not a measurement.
{"formula": "YNi6Pt6", "space_group": "Immm", "property": "plasma frequency and Fermi velocity", "method": {"name": "r²SCAN", "program": "The DFT code and BoltzTraP2 26.3.1", "known_error": "In our tests on 28 metals, its plasma frequencies missed the measured ones by 13% in the median and were mostly too high, most of all in the magnets Fe and FeSn, at 1.7 and 2.6 times the measured."}, "notes": ["BoltzTraP2 interpolated the bands from 4508 irreducible k-points. The sums over the Fermi surface are at 300 K, without spin–orbit coupling. The plasma frequency is Drude's, unscreened. All electrons are taken to have one mean free path λ, which isn't calculated. Correlations that make electrons heavier are left out.", "These are the figures of the magnetic order that is given, and can change much with that order.", "The remaining notes are on the crystal's structure and ground state.", "r²SCAN can give a metal moments that are too large, or that the real one lacks, and can choose the wrong order."], "values": {"plasma_frequency_eV": 3.74, "rms_fermi_velocity_1e5_m_per_s": 3.28, "resistivity_times_mean_free_path_1e-16_ohm_m2": 14.8, "lowest_plasma_frequency_eV": 3.08, "highest_plasma_frequency_eV": 4.26, "resistivity_times_mean_free_path_along_best_axis_1e-16_ohm_m2": 10.6, "resistivity_times_mean_free_path_along_worst_axis_1e-16_ohm_m2": 22.5, "spin_polarisation_of_current_percent": 44}, "structure": {"cell": {"a": 4.922, "b": 8.551, "c": 8.722}, "sites": [["Y", "2a", 0, 0, 0], ["Ni", "4j", 0.5, 0, 0.2365], ["Ni", "8k", 0.25, 0.25, 0.25], ["Pt", "4g", 0, 0.3424, 0], ["Pt", "4h", 0, 0.3029, 0.5], ["Pt", "4i", 0, 0, 0.3425]], "relaxed_in": "r²SCAN", "starting_structure": "a calculated one from the Alexandria database"}, "ground_state": {"method": "r²SCAN", "program": "dft", "energy_above_hull_meV_per_atom": 46, "magnetic_order": "ferromagnetic"}, "notes_on_the_results": {"notes": ["The plasma frequency is 4.26 eV along c, 3.79 along a and 3.08 along b, with a root mean square of 3.74.", "The resistivity times λ is 10.6 × 10⁻¹⁶ Ω m² along c, 15.6 along a and 22.5 along b, with a harmonic mean of 14.8.", "The mean plasma frequency is 3.18 eV for the majority spin and 1.98 eV for the minority spin, which add in squares. In these sums the two spins have 0.15 and 0.56 states per eV and atom, with root-mean-square velocities of 6.13 and 1.95 × 10⁵ m/s. With one relaxation time, the current's spin polarisation is 44%, in favour of the majority spin."]}, "run_times": {"this_property": ["r²SCAN single point with band energies, 27 runs (13 atoms, 600 k-points, spin-polarised): from 38 s (bands at 322 k-points) to 2.5 min (bands at 320 k-points) on 16 vCPUs, summing to 41 min.", "BoltzTraP2, band interpolation and Boltzmann transport, 4 runs (13 atoms): from 13 s (20 bands, 72 irreducible k-points) to 33 s (21 bands, 1,408 irreducible k-points) on 4 vCPUs (AMD EPYC), summing to 80 s.", "BoltzTraP2, band interpolation and Boltzmann transport (13 atoms, 22 bands, 4,508 irreducible k-points): 77 s on 32 vCPUs (AMD EPYC).", "Together these used 12 vCPU-hours."]}}